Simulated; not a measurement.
{"formula": "Ba8Rh2Au", "space_group": "C2/m", "property": "orbital make-up of the electronic states", "method": {"name": "r²SCAN+rVV10, with Löwdin's projections of the states", "program": "our DFT code", "known_error": "In our tests on 61 crystals, our DFT code and VASP agreed within 0.05 eV on a centre and 1 point on a share nine times in ten, but another choice of orbitals often changes a share by 10 to 60% of itself, and typically moves a centre by 0.1 eV, or by 0.3 for an early metal's d and 0.7 for a metal's p."}, "notes": ["Our DFT code projects the states on free atoms' orbitals, made orthogonal by Löwdin's method, and our own script averages over energy, so counts and shares are approximate.", "A shell's centre is the mean energy of the middle 80% of its filled states, over all its element's atoms, and its marks are the means around their 10% and 90% points. Its count includes its share of the bonds, so a formally empty shell has one too.", "Energies are from the Fermi level, and states are counted down to −12 eV, or −17 for Ba 5p. A shell may have gaps between its marks, so its centre is a mean and needn't be a level. Weight in a distant band can pull a mark far out, and the centre too.", "Densities of states are of both spins, and are converged to about 5%, except beside narrow peaks and in dips. Those at the Fermi level are averaged over about 0.1 eV, so beside a steep edge they take in its tail.", "The rest of the states lies in shells that aren't named, such as most elements' outer s, or in no orbital, as between the atoms. Most metals' empty p shells aren't projected on, so their neighbours' counts and shares take in part of that weight.", "The empty d shell of Ba is projected on for the shares, and not for the counts.", "The d shell of Ba is wide enough to take in part of the neighbours' states, so its weight at the Fermi level can be too high.", "These states are calculated without spin–orbit coupling, which would split Au 5d and Ba 5p."], "values": {"filled_shells": {"Ba 5p": {"electrons_per_atom": 6.0, "centre_eV": -14.2, "lower_mark_eV": -14.6, "upper_mark_eV": -13.8}, "Rh 4d": {"electrons_per_atom": 9.1, "centre_eV": -1.87, "lower_mark_eV": -2.1, "upper_mark_eV": -1.5}, "Au 5d": {"electrons_per_atom": 9.8, "centre_eV": -4.72, "lower_mark_eV": -4.8, "upper_mark_eV": -4.6}}, "states_at_the_fermi_level_per_eV_per_atom": 0.6, "mean_states_per_eV_per_atom_in_ranges_from_the_fermi_level": {"−1.5 to 0 eV": 0.68, "−0.3 to 0 eV": 0.63, "0 to 0.3 eV": 0.7, "0 to 1.5 eV": 1.3}, "shares_at_the_fermi_level_percent": {"Ba 5d": 71, "Rh 4d": 3, "the rest": 25}, "states_at_the_fermi_level_per_eV_per_atom_of_its_element": {"Ba 5d": 0.59, "Rh 4d": 0.11, "Au 5d": 0.025}}, "structure": {"cell": {"a": 15.014, "b": 9.073, "c": 7.647, "beta": 90.53}, "sites": [["Ba", "4i", 0.1347, 0, 0.6857], ["Ba", "4i", 0.3852, 0, 0.2904], ["Ba", "8j", 0.1412, 0.2414, 0.1693], ["Rh", "4i", 0.2628, 0, 0.0121], ["Au", "2a", 0, 0, 0]], "relaxed_in": "r²SCAN+rVV10", "starting_structure": "a calculated one from the Alexandria database"}, "ground_state": {"method": "r²SCAN+rVV10", "program": "our DFT code", "energy_above_hull_meV_per_atom": 30, "magnetic_order": "none"}, "notes_on_the_results": {"notes": ["Within 1.5 eV of the Fermi level the density of states, per eV and atom and averaged over about 0.1 eV, is highest (2.06) at +1.40 eV. Within 1.5 eV of the Fermi level it is lowest (0.40) at −1.10 eV."]}, "run_times": {"this_property": ["Our DFT code, r²SCAN+rVV10 single point with density of states, 2 runs (11 atoms, 5×5×5 k-mesh, 9×9×9 k-mesh for the density of states): 72 to 86 s each on 16 vCPUs (AMD EPYC).", "Of these, the runs added for the analysis of the shells (methods run: r²SCAN+rVV10) used 23 vCPU-minutes.", "Of these, the runs added for the analysis of the Fermi level (methods run: r²SCAN+rVV10) used 19 vCPU-minutes.", "A calculation may also rest on runs that weren't added for it."]}}